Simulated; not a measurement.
{"property": "migration barrier of a dopant or an impurity", "host": "LaAlO3", "host_structure": "rhombohedral", "guest": "Br", "defect": "interstitial Br", "charge": 1, "unpaired_electrons": 0, "choice_of_charge": "A rough first look in r²SCAN tried the charges +1 and −1. This one was taken as the lowest of those over part of the gap. It needn't be the stable one at a given Fermi level.", "definition": "The highest point of the lowest path that was found on which the guest can travel without end in at least one direction, counted from the defect's lowest form (a form is a relaxed local minimum), at a fixed charge and spin. As for diffusion in equilibrium, the path needn't pass through that form, though a guest that starts there has to get out of it first. The guest may take a host atom's site while that atom stays beside it (within 3.3 Å for the lowest form, unless the path has a lower one, and about 4.7 Å on the way, or 0.3 Å more in the larger cell). It leaves out the energy to form the defect, and any trapping at others.", "method": "Plane-wave PAW DFT in our DFT code, on the host's r²SCAN lattice, with the supercell fixed and all atoms free. Forms were relaxed from many starts and joined by climbing-image elastic bands, in r²SCAN at 420 eV, in 80 sites with one mean-value k-point. The search then went on from its low forms and hops in 270 sites with the Γ point. In all it took 213 relaxations and 229 bands in r²SCAN. r²SCAN's barrier is from single points on the deciding structures, at 520 eV with one mean-value k-point. HSE06's adds to each of those the change from r²SCAN to HSE06 in the 80-site cell, where both relaxed the forms and the bands. HSE06 had no search of its own. The barrier has no spin polarisation. Single points at 420 eV, with the searches' k-points, then tested the lowest form and the highest saddle against r²SCAN's triplet and, if that lay under 2.5 eV above, against a start with opposite spins. Warnings about magnetism can come from those. A charged cell has a uniform background, and no correction, which would nearly cancel in a barrier. There is no zero-point, thermal, spin–orbit or added dispersion term.", "known_errors": "Against measured barriers of interstitials, r²SCAN missed 13 in covalent semiconductors, mostly silicon, by 0.11 eV on average (at worst 0.75 too low); 5 of H, Li and He in TiO₂, SnO₂ and In₂O₃ by 0.42 eV on average (at worst 1.15 too low); and 10 loosely measured ones, most in nitrides, by 0.43 eV on average (at worst 1.15 too low). HSE06 did about as well. None was of a halogen or in HfO₂, ZrO₂ or Al₂O₃, and a measured barrier can include trapping or be along a harder direction. The search can miss a lower form or path. A second one, with other random starts and twice the effort, moved 3 of 97 barriers by over 0.1 eV. VASP, on the same structures, came within 0.02 eV of 18 r²SCAN barriers of closed-shell defects in hosts with a gap, on average, and 0.11 at worst.", "migration_barrier_eV": {"r2SCAN": 1.55, "HSE06": 1.89}, "r2SCAN_barrier_is_for_travel": "in all three dimensions", "directions": {"about": "These are r²SCAN's as relaxed, and those by extent count from form A. Directions and planes are in the conventional cell, and stand for their equivalents, which together may span more dimensions than one path does. All but the lowest had a lighter search, and so are upper bounds.", "r2SCAN_barriers_by_extent_of_travel_eV": {"in all three dimensions": 1.57}, "if_it_never_rests_on_a_host_site": {"r2SCAN_barrier_eV": 0.78, "from_a_form_whose_r2SCAN_energy_is_eV": 1.16, "which_is": "Br 0.9 Å from a site of O. Nearest to the guest are 1 O at 1.80 Å, 1 O at 2.07 Å and 1 Al at 2.16 Å."}}, "path": {"about": "Structures and energies here are r²SCAN's as relaxed, before the final single points, and energies count from form A. A letter stands for all of a form's copies by symmetry, and a hop may be taken either way. Up to five of the lowest forms are listed, with those on the path. Other atoms than those named may lie well off their sites.", "forms": {"A": {"r2SCAN_energy_eV": 0.0, "is": "Br on a site of O, with a displaced O atom 3.0 Å from it. Nearest to the guest are 2 Al at 2.29 to 2.30 Å, 7 O at 2.70 to 2.85 Å and 1 La at 2.77 Å."}, "B": {"r2SCAN_energy_eV": 0.01, "is": "Br on a site of O, with a displaced O atom 2.6 Å from it. Nearest to the guest are 2 Al at 2.29 to 2.31 Å, 6 O at 2.63 to 2.85 Å and 1 La at 2.77 Å."}, "C": {"r2SCAN_energy_eV": 0.01, "is": "Br on a site of O, with a displaced O atom 2.9 Å from it. Nearest to the guest are 2 Al at 2.28 to 2.32 Å, 7 O at 2.60 to 2.85 Å and 1 La at 2.77 Å."}, "D": {"r2SCAN_energy_eV": 0.02, "is": "Br on a site of O, with a displaced O atom 2.6 Å from it. Nearest to the guest are 2 Al at 2.28 to 2.32 Å, 7 O at 2.61 to 2.84 Å and 1 La at 2.77 Å."}, "E": {"r2SCAN_energy_eV": 0.02, "is": "Br on a site of O, with a displaced O atom 2.6 Å from it. Nearest to the guest are 2 Al at 2.29 to 2.31 Å, 5 O at 2.63 to 2.85 Å and 1 La at 2.78 Å."}, "F": {"r2SCAN_energy_eV": 0.03, "is": "Br on a site of O, with a displaced O atom 2.8 Å from it. Nearest to the guest are 2 Al at 2.29 to 2.30 Å, 1 La at 2.79 Å and 8 O at 2.80 to 2.85 Å."}, "G": {"r2SCAN_energy_eV": 0.03, "is": "Br on a site of O, with a displaced O atom 2.9 Å from it. Nearest to the guest are 2 Al at 2.29 to 2.30 Å, 6 O at 2.70 to 2.85 Å and 1 La at 2.78 Å."}, "H": {"r2SCAN_energy_eV": 0.04, "is": "Br on a site of O, with a displaced O atom 2.8 Å from it. Nearest to the guest are 2 Al at 2.29 to 2.30 Å, 1 La at 2.78 Å and 8 O at 2.80 to 2.84 Å."}, "I": {"r2SCAN_energy_eV": 0.04, "is": "Br on a site of O, with a displaced O atom 3.0 Å from it. Nearest to the guest are 2 Al at 2.29 to 2.30 Å, 8 O at 2.62 to 2.84 Å and at least 2 La at 2.81 to 2.82 Å."}, "J": {"r2SCAN_energy_eV": 0.07, "is": "Br 0.3 Å from a site of O, with a displaced O atom 2.9 Å from it. Nearest to the guest are 2 Al at 2.29 to 2.30 Å, 2 La at 2.79 to 2.85 Å and 6 O at 2.80 to 2.84 Å."}, "K": {"r2SCAN_energy_eV": 0.08, "is": "Br 0.3 Å from a site of O, with a displaced O atom 2.9 Å from it. Nearest to the guest are 2 Al at 2.29 to 2.30 Å, 1 La at 2.78 Å and 7 O at 2.80 to 2.84 Å."}, "L": {"r2SCAN_energy_eV": 0.08, "is": "Br on a site of O, with a displaced O atom 3.0 Å from it. Nearest to the guest are 2 Al at 2.29 to 2.30 Å, 8 O at 2.62 to 2.84 Å and at least 2 La at 2.81 to 2.84 Å."}, "M": {"r2SCAN_energy_eV": 0.1, "is": "Br 0.3 Å from a site of O, with a displaced O atom 2.9 Å from it. Nearest to the guest are 2 Al at 2.29 to 2.30 Å, 8 O at 2.70 to 2.86 Å and 1 La at 2.78 Å."}, "N": {"r2SCAN_energy_eV": 0.1, "is": "Br 0.3 Å from a site of O, with a displaced O atom 2.6 Å from it. Nearest to the guest are 2 Al at 2.29 to 2.31 Å, 5 O at 2.63 to 2.85 Å and 1 La at 2.78 Å."}, "O": {"r2SCAN_energy_eV": 0.64, "is": "Br on a site of O, with a displaced O atom 3.8 Å from it. Nearest to the guest are 2 Al at 2.25 to 2.33 Å, 1 O at 2.37 Å, 1 La at 2.71 Å and 2 O at 2.72 to 2.79 Å."}, "P": {"r2SCAN_energy_eV": 0.64, "is": "Br 0.6 Å from a site of O, with a displaced O atom 2.4 Å from it. Nearest to the guest are 2 Al at 2.25 to 2.33 Å, 1 O at 2.37 Å, 1 La at 2.70 Å and 2 O at 2.73 to 2.79 Å."}, "Q": {"r2SCAN_energy_eV": 0.64, "is": "Br 0.5 Å from a site of O, with a displaced O atom 2.4 Å from it. Nearest to the guest are 2 Al at 2.24 to 2.32 Å, 1 O at 2.38 Å, 1 La at 2.71 Å and 2 O at 2.73 to 2.79 Å."}, "R": {"r2SCAN_energy_eV": 1.19, "is": "Br between the sites. Nearest to the guest are 1 O at 1.81 Å, 1 O at 2.07 Å and 1 Al at 2.16 Å."}, "S": {"r2SCAN_energy_eV": 1.19, "is": "Br 0.8 Å from a site of O, with a displaced O atom 1.8 Å from it. Nearest to the guest are 1 O at 1.81 Å, 1 O at 2.06 Å and 1 Al at 2.16 Å."}, "T": {"r2SCAN_energy_eV": 1.2, "is": "Br between the sites. Nearest to the guest are 1 O at 1.81 Å, 1 O at 2.07 Å and 1 Al at 2.16 Å."}, "U": {"r2SCAN_energy_eV": 1.2, "is": "Br 0.9 Å from a site of O, with a displaced O atom 1.8 Å from it. Nearest to the guest are 1 O at 1.81 Å, 1 O at 2.07 Å and 1 Al at 2.16 Å."}}, "hops": [{"hop": 1, "between": ["A", "B"], "largest_moves": "O by 0.9 Å and O by 0.7 Å", "r2SCAN_energies_along_it_eV": [0.0, 0.02, 0.29, 0.05, 0.01]}, {"hop": 2, "between": ["E", "B"], "largest_moves": "O by 1.1 Å", "r2SCAN_energies_along_it_eV": [0.02, 0.26, 0.85, 0.19, 0.01]}, {"hop": 3, "between": ["E", "G"], "largest_moves": "O by 0.8 Å and O by 0.8 Å", "r2SCAN_energies_along_it_eV": [0.02, 0.08, 0.3, 0.07, 0.03]}, {"hop": 4, "between": ["M", "G"], "largest_moves": "O by 0.6 Å, O by 0.5 Å, O by 0.5 Å and Br by 0.4 Å", "r2SCAN_energies_along_it_eV": [0.1, 0.1, 0.15, 0.09, 0.03]}, {"hop": 5, "between": ["N", "M"], "largest_moves": "O by 0.8 Å and O by 0.8 Å", "r2SCAN_energies_along_it_eV": [0.1, 0.14, 0.36, 0.13, 0.1]}, {"hop": 6, "between": ["C", "N"], "largest_moves": "O by 1.2 Å and Br by 0.5 Å", "r2SCAN_energies_along_it_eV": [0.01, 0.1, 0.11, 0.94, 0.1]}, {"hop": 7, "between": ["C", "L"], "largest_moves": "O by 0.8 Å and O by 0.7 Å", "r2SCAN_energies_along_it_eV": [0.01, 0.09, 0.2, 0.11, 0.08]}, {"hop": 8, "between": ["L", "H"], "largest_moves": "O by 1.2 Å", "r2SCAN_energies_along_it_eV": [0.08, 0.2, 0.89, 0.13, 0.04]}, {"hop": 9, "between": ["K", "H"], "largest_moves": "O by 0.5 Å, O by 0.5 Å, Br by 0.4 Å, O by 0.4 Å, O by 0.4 Å and O by 0.4 Å", "r2SCAN_energies_along_it_eV": [0.08, 0.1, 0.14, 0.09, 0.04]}, {"hop": 10, "between": ["K", "J"], "largest_moves": "O by 0.9 Å", "r2SCAN_energies_along_it_eV": [0.08, 0.09, 0.09, 0.83, 0.07]}, {"hop": 11, "between": ["J", "F"], "largest_moves": "O by 0.5 Å, O by 0.5 Å, O by 0.5 Å, O by 0.5 Å, O by 0.5 Å, O by 0.5 Å and Br by 0.4 Å", "r2SCAN_energies_along_it_eV": [0.07, 0.12, 0.16, 0.1, 0.03]}, {"hop": 12, "between": ["I", "F"], "largest_moves": "O by 1.3 Å", "r2SCAN_energies_along_it_eV": [0.04, 0.14, 0.86, 0.23, 0.03]}, {"hop": 13, "between": ["D", "I"], "largest_moves": "O by 0.8 Å and O by 0.7 Å", "r2SCAN_energies_along_it_eV": [0.02, 0.04, 0.07, 0.12, 0.04]}, {"hop": 14, "between": ["Q", "D"], "largest_moves": "O by 0.9 Å, O by 0.8 Å and Br by 0.6 Å", "r2SCAN_energies_along_it_eV": [0.64, 0.65, 0.7, 0.46, 0.13, 0.05, 0.02]}, {"hop": 15, "between": ["Q", "P"], "largest_moves": "O by 0.5 Å, O by 0.5 Å, O by 0.5 Å, O by 0.5 Å, O by 0.4 Å and Br by 0.4 Å", "r2SCAN_energies_along_it_eV": [0.64, 0.69, 0.74, 0.67, 0.64]}, {"hop": 16, "between": ["T", "P"], "largest_moves": "O by 1.2 Å and Br by 0.6 Å", "r2SCAN_energies_along_it_eV": [1.2, 1.21, 1.29, 1.57, 0.81, 0.64]}, {"hop": 17, "between": ["R", "T"], "largest_moves": "O by 0.5 Å, O by 0.5 Å, O by 0.5 Å, O by 0.5 Å, O by 0.5 Å and O by 0.4 Å", "r2SCAN_energies_along_it_eV": [1.19, 1.26, 1.31, 1.28, 1.25, 1.23, 1.2]}, {"hop": 18, "between": ["R", "S"], "largest_moves": "Br by 0.9 Å", "r2SCAN_energies_along_it_eV": [1.19, 1.19, 1.2, 1.19, 1.19]}, {"hop": 19, "between": ["S", "U"], "largest_moves": "O by 0.5 Å, O by 0.5 Å, O by 0.5 Å, O by 0.5 Å, O by 0.5 Å and O by 0.4 Å", "r2SCAN_energies_along_it_eV": [1.19, 1.22, 1.27, 1.24, 1.2]}, {"hop": 20, "between": ["U", "O"], "largest_moves": "O by 1.2 Å and Br by 0.6 Å", "r2SCAN_energies_along_it_eV": [1.2, 1.23, 1.57, 0.83, 0.64], "is_the_highest": true}, {"hop": 21, "between": ["O", "A"], "largest_moves": "O by 0.8 Å and O by 0.8 Å", "r2SCAN_energies_along_it_eV": [0.64, 0.66, 1.23, 0.14, 0.0]}], "a_sequence_of_hops_that_repeats": [1, 2, 3, 4, 5, 6, 7, 8, 9, 10, 11, 12, 13, 14, 15, 16, 17, 18, 19, 20, 21], "at_the_highest_saddle": "Nearest to the guest are 1 O at 1.93 Å and 1 Al at 2.21 Å."}, "r2SCAN_as_relaxed_by_sites_in_the_supercell_eV": {"80": 1.35, "270": 1.56, "80, for the larger cell's form and saddle": 1.52}, "structures": {"about": "The cells are the host's r²SCAN ones. The atoms are those within 4.5 Å of the guest, in Å from it, as r²SCAN relaxed them. The saddle needn't lie beside the lowest form.", "space_group": "R-3c (167)", "conventional_cell_ang": [[5.368, 0.0, 0.0], [-2.684, 4.649, 0.0], [0.0, 0.0, 13.11]], "supercell_ang": [[-8.052, -4.649, 13.11], [-8.052, 4.649, -13.11], [0.0, -9.297, -13.11]], "lowest_form": ["Br 0.00 0.00 0.00", "Al 1.81 -0.92 1.06", "Al -1.43 1.16 -1.38", "O 0.99 1.53 1.99", "La -1.36 -2.42 -0.10", "O 0.42 -1.66 2.19", "O 2.77 0.23 -0.15", "O -1.11 2.58 -0.12", "O -2.78 0.45 -0.24", "O 0.16 1.67 -2.30", "O -1.48 -0.46 -2.39", "O 1.74 -2.28 -0.07", "La -1.42 1.10 2.25", "La 1.57 -0.59 -2.41", "O 1.87 0.45 2.23", "La 1.51 2.65 -0.17", "O -2.36 -1.18 1.97", "O 0.20 -2.68 -2.24", "Al -1.16 -2.12 3.16", "O 3.20 -1.40 1.98", "O -2.52 2.06 -2.39", "Al -3.89 -0.55 0.96", "O 2.87 1.87 -2.30", "Al -1.23 -2.08 -3.37", "Al 1.50 -3.69 -1.20", "O 0.16 3.65 2.16", "O -3.80 -2.12 -0.11", "O 0.05 -4.39 -0.12", "O -1.06 -0.53 4.23", "Al -1.23 4.13 0.98", "Al 4.15 0.96 -1.18", "O -1.36 -3.70 2.09", "Al 1.45 2.54 -3.39"], "highest_saddle": ["Br 0.00 0.00 0.00", "O 0.33 -1.21 1.47", "Al 1.91 0.45 -1.02", "O 0.47 1.21 -2.14", "Al -1.47 -1.35 1.53", "La -1.41 2.27 0.34", "O 1.62 -1.27 -1.85", "O 1.84 2.07 0.02", "O -2.70 -0.47 0.48", "La -1.26 -1.38 -2.09", "O 2.89 -0.36 0.31", "O -1.21 -2.68 0.17", "O -1.40 0.15 2.69", "O -2.33 0.93 -1.86", "La 1.69 0.42 2.61", "La 1.61 -2.86 0.21", "O 0.21 2.43 2.32", "Al -1.11 1.88 -2.99", "O -0.04 -2.39 2.87", "O 3.16 0.92 -2.08", "Al -3.82 0.32 -0.79", "Al 1.55 3.43 1.34", "O -1.22 3.40 -1.81", "O 0.22 -3.63 -1.95", "Al -1.17 1.83 3.56", "O -2.62 -2.29 2.41", "O 2.83 -2.13 2.37", "O 0.14 4.25 0.34", "La 1.56 3.49 -1.94", "O -3.83 2.01 0.17", "O -1.09 0.38 -4.19", "Al 1.57 -2.76 -3.02", "O -2.50 2.65 2.44", "La 1.58 0.31 -4.14", "O -3.86 -1.32 -1.80"]}, "warnings_in_any_run_including_those_set_aside": {"cutoff_below_recommended": "The cutoff of 420 eV is below the recommended 500 eV.", "neb_end_point": "The last end point is at least 0.572 eV higher than another geometry on the same side of the energy maximum, so the barrier from this end point is underestimated.", "lost_moment": "An atom or the cell lost its initial magnetic moment."}, "run_times": ["a first look at one charge, with several r²SCAN relaxations side by side, in our DFT code (81 atoms): 142 s on 16 vCPUs (AMD EPYC).", "a stretch of the search, which is many r²SCAN relaxations and elastic bands, in our DFT code, 8 runs (81 to 271 atoms): 766 to 7,316 s each on 16 vCPUs (AMD EPYC).", "r²SCAN single point, in our DFT code, 2 runs (81 atoms): 15 to 19 s each on 16 vCPUs (AMD EPYC).", "r²SCAN single point, at the higher cutoff and on the finer mesh, in our DFT code, 8 runs (271 atoms): 69 to 115 s each on 16 vCPUs (AMD EPYC).", "relaxations in r²SCAN and then in HSE06, in our DFT code, 3 runs (81 atoms): 78 to 116 s each on 16 vCPUs (AMD EPYC, Intel Xeon).", "elastic bands in r²SCAN and then in HSE06, with their ends' relaxations, in our DFT code, 5 runs (81 atoms): 312 to 640 s each on 16 vCPUs (AMD EPYC).", "HSE06 single point, in our DFT code (81 atoms): 39 s on 16 vCPUs (AMD EPYC).", "r²SCAN single points that test a closed shell against spin-polarised states, in our DFT code (271 atoms): 313 s on 16 vCPUs (AMD EPYC).", "r²SCAN and HSE06 single points that test a closed shell against spin-polarised states, in our DFT code, 2 runs (81 atoms): 164 to 179 s each on 16 vCPUs (AMD EPYC)."]}